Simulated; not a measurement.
{"what": "The passage of one In atom through monolayer h-BN with a single B vacancy, at 2% biaxial tension.", "series": ["Metals through monolayer h-BN with a single B vacancy, at 2% biaxial tension (the metal changes)", "In through monolayer h-BN with a single B vacancy, under biaxial tension (the strain changes)"], "method": "Plane-wave PAW DFT in our DFT code, with a smooth cutoff about 510 eV, Gaussian smearing of 0.01 eV, a dipole correction and a search for lower electronic states at each minimum and top. Structures, and every value that names no other method, are from r²SCAN+rVV10 on Γ alone, at its own lattice constant. The values of HSE06+rVV10, rev-vdW-DF2, RPBE are single points at those structures, and not their own minima or saddles. HSE06's rVV10 has our DFT code's own fitted damping. RPBE has no dispersion. The periodic cell is neutral, with one guest, and the sheet free-standing, with no substrate, metal film or field. Energies are static, with no zero-point or thermal terms, and with collinear spin and no spin–orbit coupling.", "search": "The learned potential PET-MAD-S 1.6 proposed the structures: it dropped the atom on up to ten spots of each face (or of one, where they're alike) and put it at 16 random places in the sheet, all within 2.3 Å of the defect's middle, and relaxed 5 ways through, of which 1 had its minima relaxed in DFT. The minima and tops given here were then relaxed in r²SCAN+rVV10, with every atom free and the cell fixed, the tops by a climbing elastic band. The atom was also dropped into the widest channel in r²SCAN+rVV10 itself. The path is the lowest over all those hops, which may be joined through copies by symmetry. Hops that looked far lower than the highest weren't climbed. No path was tried on which the atom stays behind in place of one of the sheet's, so a lower route may exist.", "lab_check": "The barriers are unchecked, as we found no measured one for a metal's passage through a known opening. Against related measurements, mostly on supported sheets or bulk crystals, r²SCAN+rVV10 missed two of our marks. Taking a top under the free atom's energy plus 0.3 eV as passable, it gave 4 of 5 reported outcomes (3 of them inferred with DFT's help), but not the only one that was blocked, Au at bilayer silica. For K on graphene it gave a binding 46% (0.46 eV) stronger, and a height just over 7% lower, than those on graphite, against marks of 25% and 7%. It met our marks on 6 bond lengths in graphene's holes (1.2% off on average; 4 are EXAFS fits of N-doped carbon powders) and on adatoms' sites and magnetism (5 of 6 right, but not Co's site).", "known_errors": "The search can miss a lower path or minimum. A second one, with other random starts and twice the effort, moved 5 of 58 random cases' barriers by over 0.1 eV: one down by 0.4 eV (53%), and four up by 8 to 14%. Another learned potential led DFT to a barrier over 0.1 eV lower in 2 of 27 (by 4 to 5%), and to such a deeper minimum in 1 of 28 (by 7% of its binding). Cells about twice as large moved 10 barriers by 0.05 eV on average (1.5% of their mean, but 45% of the smallest), and their binding energies by up to 7%, though the cases that depend most on the k-mesh weren't among them. In 4 cases VASP, on the same structures, differed by up to 0.02 eV in the barrier (at most 8%) and up to 0.13 eV in the binding energy (29% of that one).", "definitions": "A minimum counts if the guest has pulled none of the sheet's atoms from its place and lies within 3.1 Å of the defect's axis, or else only where no other was found. A landing is the lowest such one that an atom dropped from that side relaxed into, which can lie within the sheet, or at which the proposed paths stopped at over 0.5 Å from the middle on that side, if the way from there has the same top. A barrier is the path's top over that landing, so it leaves out the energy to get away again afterwards. The binding energy is the free atom's and the empty sheet's, less that of the deepest minimum that counts, which needn't lie on the path. A height is over the sheet's middle plane, as that lies about the atom. The solid metal is tetragonal In.", "empty_sheet": {"cell": "N36B35", "unstrained_lattice_constant_A": 2.499, "faces_are_alike": true, "widest_straight_channel_radius_to_the_nuclei_A": 1.67, "buckling_A": 0.0, "cell_moment_muB": {"r²SCAN+rVV10": 1.0, "HSE06+rVV10": 1.0, "rev-vdW-DF2": 1.0, "RPBE": 1.0}, "highest_filled_and_lowest_empty_level_from_the_upper_vacuum_eV": {"r²SCAN+rVV10": [-6.12, -4.8], "HSE06+rVV10": [-6.67, -4.45]}, "about": "This is the lowest form that was found from starts near the plain cut. One whose atoms have hopped to other sites could be lower.", "largest_move_as_the_opening_relaxed_A": 0.23}, "free_atom_moment_muB": {"r²SCAN+rVV10": 1.0, "HSE06+rVV10": 1.0, "rev-vdW-DF2": 1.0, "RPBE": 1.0}, "outcome": "In r²SCAN+rVV10 the opening holds the atom 5.6 eV more tightly than the perfect sheet does, so getting away costs more than passing.", "energies": {"barrier_from_above_eV": {"r²SCAN+rVV10": 0.71, "HSE06+rVV10": 0.63, "rev-vdW-DF2": 0.84, "RPBE": 0.93}, "binding_energy_eV": {"r²SCAN+rVV10": 5.96, "HSE06+rVV10": 6.35, "rev-vdW-DF2": 5.83, "RPBE": 4.95}, "top_over_the_free_atom_eV": {"r²SCAN+rVV10": -5.25, "HSE06+rVV10": -5.72, "rev-vdW-DF2": -4.99, "RPBE": -4.03}, "deepest_minimum_over_the_solid_metal_eV": {"r²SCAN+rVV10": -3.32}, "top_over_the_solid_metal_eV": {"r²SCAN+rVV10": -2.61}, "deepest_minimum_over_an_adatom_on_the_perfect_sheet_eV": {"r²SCAN+rVV10": -5.63, "HSE06+rVV10": -6.04, "rev-vdW-DF2": -5.53, "RPBE": -5.05}, "top_over_an_adatom_on_the_perfect_sheet_eV": {"r²SCAN+rVV10": -4.92, "HSE06+rVV10": -5.4, "rev-vdW-DF2": -4.69, "RPBE": -4.12}}, "agreement": {"barrier_from_above": "The 4 functionals span 0.30 eV (42% of r²SCAN+rVV10's value), and agree on the sign.", "binding_energy": "The 4 functionals span 1.40 eV (23% of r²SCAN+rVV10's value), and agree on the sign.", "top_over_the_free_atom": "The 4 functionals span 1.69 eV (32% of r²SCAN+rVV10's value), and agree on the sign."}, "rates": {"about": "log₁₀ of the passages a second of an atom at the upper landing, by Arrhenius's law with an assumed, and not calculated, attempt frequency of 10¹³ per second. It leaves out getting away on the far side, and the atom's leaving by easier ways.", "at_100_C": {"r²SCAN+rVV10": 3.4, "HSE06+rVV10": 4.5, "rev-vdW-DF2": 1.7, "RPBE": 0.4, "spread_in_decades": 4.1}, "at_400_C": {"r²SCAN+rVV10": 7.7, "HSE06+rVV10": 8.3, "rev-vdW-DF2": 6.7, "RPBE": 6.0, "spread_in_decades": 2.2}}, "landing_from_above": {"height_A": 1.08, "nearest_neighbours_A": {"N": [1.97, 1.97, 1.97]}, "guest_hirshfeld_moment_muB": 0.0, "guest_bader_charge_e": 1.58, "largest_move_of_a_sheet_atom_A": 0.63, "cell_moment_muB": {"r²SCAN+rVV10": 0.0, "HSE06+rVV10": 0.0, "rev-vdW-DF2": 0.0, "RPBE": 0.0}, "highest_filled_and_lowest_empty_level_from_the_upper_vacuum_eV": {"r²SCAN+rVV10": [-5.64, -3.52], "HSE06+rVV10": [-6.18, -3.32]}}, "top_of_the_path": {"height_A": -0.05, "nearest_neighbours_A": {"N": [1.92, 1.92, 1.92]}, "guest_hirshfeld_moment_muB": 0.0, "guest_bader_charge_e": 1.61, "largest_move_of_a_sheet_atom_A": 0.65, "cell_moment_muB": {"r²SCAN+rVV10": 0.0, "HSE06+rVV10": 0.0, "rev-vdW-DF2": 0.0, "RPBE": 0.0}, "highest_filled_and_lowest_empty_level_from_the_upper_vacuum_eV": {"r²SCAN+rVV10": [-6.11, -1.43], "HSE06+rVV10": [-6.66, -1.39]}, "energy_of_bending_the_sheet_alone_eV": 1.28}, "path": {"about": "From above to below, in r²SCAN+rVV10. Energies count from the landing from above, and the images' include the smearing's entropy.", "steps": [{"minimum_eV": 0.0, "height_A": 1.08, "nearest_neighbours_A": {"N": [1.97, 1.97, 1.97]}}, {"hop": "climbed", "top_eV": 0.71, "images_height_A": [1.08, 0.92, -0.05, -0.96, -1.08], "images_eV": [0.0, 0.19, 0.71, 0.23, 0.0], "images_cell_moment_muB": [0, 0, 0, 0, 0]}, {"minimum_eV": 0.0, "height_A": -1.08, "nearest_neighbours_A": {"N": [1.97, 1.97, 1.97]}}], "crosses_this_far_from_the_axis_A": 0.0}, "structures": {"about": "Cartesian positions in Å, from r²SCAN+rVV10, of the guest and of 24 of the sheet's atoms about its way.", "cell": [[15.296, 0.0, 0.0], [-7.648, 13.247, 0.0], [0.0, 0.0, 14.0]], "empty": ["N 1.46 -0.86 0.00", "B -1.32 2.24 0.00", "N -0.01 1.70 0.00", "N -1.29 3.72 0.00", "B 1.28 -2.26 0.00", "N 2.58 -2.98 0.00", "B 2.58 0.01 0.00", "N 3.86 -0.75 0.00", "B 1.30 2.23 0.00", "N 2.56 1.48 0.00", "B 0.00 4.44 0.00", "N 1.28 3.71 0.00", "B 3.84 -2.22 0.00", "B 3.83 2.21 0.00", "N -3.85 -0.74 0.00", "B -3.83 -2.21 0.00", "N -2.57 -2.96 0.00", "B -2.58 0.03 0.00", "N -1.45 -0.84 0.00", "B -3.84 2.22 0.00", "N -2.57 1.49 0.00", "B 0.00 -4.44 0.00", "B -1.27 -2.25 0.00", "N 0.00 -2.97 0.00"], "landing_from_above": ["In 0.00 0.00 1.41", "N 1.56 -0.90 0.61", "B -1.30 2.31 0.29", "N 0.00 1.80 0.61", "N -1.30 3.74 -0.01", "B 1.35 -2.28 0.28", "N 2.59 -3.00 -0.01", "B 2.65 -0.03 0.28", "N 3.89 -0.75 -0.01", "B 1.30 2.31 0.28", "N 2.56 1.48 0.25", "B 0.00 4.45 -0.05", "N 1.30 3.74 -0.01", "B 3.85 -2.22 -0.05", "B 3.83 2.21 0.06", "N -3.89 -0.75 -0.01", "B -3.85 -2.22 -0.05", "N -2.59 -3.00 -0.01", "B -2.65 -0.03 0.29", "N -1.56 -0.90 0.62", "B -3.83 2.21 0.06", "N -2.56 1.48 0.26", "B 0.00 -4.42 0.06", "B -1.35 -2.28 0.29", "N 0.00 -2.96 0.25"], "top_of_the_path": ["In 0.02 -0.01 0.02", "N 1.58 -0.92 -0.64", "B -1.29 2.34 0.35", "N 0.04 1.84 0.54", "N -1.30 3.77 0.13", "B 1.37 -2.30 -0.27", "N 2.61 -3.01 -0.09", "B 2.67 -0.04 -0.27", "N 3.91 -0.75 -0.09", "B 1.31 2.34 0.14", "N 2.55 1.47 -0.08", "B 0.00 4.47 0.03", "N 1.31 3.78 -0.02", "B 3.87 -2.23 -0.08", "B 3.83 2.21 -0.07", "N -3.92 -0.76 0.12", "B -3.87 -2.24 0.03", "N -2.62 -3.02 -0.02", "B -2.67 -0.05 0.35", "N -1.58 -0.95 0.54", "B -3.83 2.21 0.16", "N -2.55 1.47 0.32", "B 0.00 -4.42 -0.07", "B -1.37 -2.31 0.14", "N 0.00 -2.94 -0.08"]}, "run_times": ["relaxation with r²SCAN+rVV10 in our DFT code (2 atoms): 4 s on 8 vCPUs (AMD EPYC).", "starting structures, relaxed by the learned potential PET-MAD-S 1.6 (71 atoms): 70 s on 4 vCPUs (AMD EPYC).", "r²SCAN+rVV10 relaxations in our DFT code, with searches for lower electronic states, 17 runs (71 to 72 atoms): 86 to 482 s each on 16 vCPUs (AMD EPYC, AMD EPYC 9755, Intel Xeon).", "a search for resting places and paths, by the learned potential PET-MAD-S 1.6 (72 atoms): 255 s on 8 vCPUs (Intel Xeon).", "r²SCAN+rVV10 climbing elastic band in our DFT code, with a search for lower electronic states at its top, 2 runs (72 atoms): 134 to 173 s each on 16 vCPUs (AMD EPYC, AMD EPYC 9755).", "single points in our DFT code, with searches for lower electronic states, by r²SCAN+rVV10, rev-vdW-DF2, RPBE, 4 runs (1 to 72 atoms): 67 to 274 s each on 16 vCPUs (AMD EPYC, Intel Xeon).", "HSE06+rVV10 single point in our DFT code, started from r²SCAN+rVV10's, with searches for lower electronic states, 2 runs (72 atoms): 18 to 36 s each on one H100.", "single points in our DFT code, with searches for lower electronic states, by r²SCAN+rVV10 (71 atoms): 92 s on 16 vCPUs (Intel Xeon).", "HSE06+rVV10 single point in our DFT code, started from r²SCAN+rVV10's, with searches for lower electronic states, 2 runs (1 to 71 atoms): 20 to 37 s each on one H200.", "r²SCAN+rVV10 relaxation of the solid metal in our DFT code (1 atoms): 18 s on 8 vCPUs (AMD EPYC)."]}